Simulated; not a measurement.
{"formula": "BiPaS4", "space_group": "C2/m", "property": "effective masses", "method": {"name": "r²SCAN+rVV10 without spin–orbit coupling or phonons, as the bare bands' conductivity masses, averaged over each edge's carriers at 300 K", "program": "The DFT code and BoltzTraP2 26.3.1", "known_error": "We have no test on f bands, whose masses depend strongly on the functional."}, "notes": ["The layers lie in the bc plane.", "A carrier's mass is the harmonic mean over directions.", "The distance to the next band is the least at one k-point, among the states within 0.1 eV of the edge.", "In reality an actinide's 5f bands are much changed by spin–orbit coupling and by correlation, which are left out, so the figures for any edge that is made of them are only a rough guide.", "Coordinates of k are in the reciprocal axes of the conventional cell.", "The remaining notes are on the crystal's structure and ground state.", "Few compounds of Pa have been made, so a missing competing phase is likelier than usual.", "Without spin–orbit coupling, the gap in r²SCAN+rVV10 of a compound of Pb, Bi or Po can be far wider than the real one, as it is in PbTe and Bi₂Te₃.", "With spin–orbit coupling a gap in r²SCAN+rVV10 is usually too narrow, so it needn't be nearer the real one than the gap without."], "values": {"electron_mass_mₑ": 2.6, "electron_masses_by_direction_mₑ": {"along c": 1.6, "along b": 2.1, "normal to the bc plane": 25}, "electron_mass_within_layers_mₑ": 1.8, "electron_density_of_states_mass_mₑ": 6.6, "effective_density_of_conduction_states_at_300_K_per_cm3": 4.3e+20, "conduction_bottom_at": "zone-boundary point k = (0.5, 0.5, −0.5)", "distance_to_the_next_conduction_band_eV": 0.11, "hole_mass_mₑ": 0.72, "hole_masses_by_direction_mₑ": {"at 15° from c": 0.44, "along b": 0.7, "at 15° from the normal to the bc plane": 2.0}, "hole_mass_within_layers_mₑ": 0.56, "hole_density_of_states_mass_mₑ": 0.92, "effective_density_of_valence_states_at_300_K_per_cm3": 2.2e+19, "valence_top_at": "zone-boundary point k = (0, 0, 0.5)", "distance_to_the_next_valence_band_eV": 0.54}, "structure": {"cell": {"a": 13.56, "b": 4.058, "c": 6.947, "beta": 121.2}, "sites": [["Bi", "2a", 0, 0, 0], ["Pa", "2d", 0, 0.5, 0.5], ["S", "4i", 0.1224, 0, 0.773], ["S", "4i", 0.3763, 0, 0.6872]], "relaxed_in": "r²SCAN+rVV10", "starting_structure": "a calculated one from the Alexandria database"}, "ground_state": {"method": "r²SCAN+rVV10", "program": "dft", "energy_above_hull_meV_per_atom": 37, "magnetic_order": "none"}, "run_times": {"this_property": ["r²SCAN+rVV10 single point with band energies (6 atoms, 60 k-points, bands at 88 k-points): 8 s on 4 vCPUs (Intel Xeon).", "r²SCAN+rVV10 single point with band energies, 4 runs (6 atoms, 60 k-points): from 5 s (bands at 266 k-points) to 8 s (bands at 320 k-points) on 16 vCPUs (AMD EPYC), summing to 26 s.", "BoltzTraP2, band interpolation and Boltzmann transport (6 atoms, 5 bands, 607 irreducible k-points): 7 s on 4 vCPUs (AMD EPYC).", "Together these used 7.9 vCPU-minutes."]}}